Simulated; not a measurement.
{"material": "PbHfO₃/Ba₀.₅Sr₀.₅HfO₃ on PbHfO₃(001)", "family": "junctions of perovskite oxides", "design": {"substrate": "PbHfO3", "face": "001", "first": "PbHfO3", "second": "Ba0.5Sr0.5HfO3"}, "junction": "PbHfO₃/Ba₀.₅Sr₀.₅HfO₃ on PbHfO₃(001)", "structure": "perovskite", "substrate": "PbHfO₃", "face": "(001)", "method": {"program": "dft", "version": "0.2.0 for most permittivities and relaxations of superlattices", "settings": "PAW at 520 eV. Each layer is relaxed in r²SCAN as a strained bulk crystal. Its band edges are those of a dielectric-dependent hybrid, which is PBE0 with its share of exact exchange set once to the inverse of the layer's electronic permittivity in r²SCAN. r²SCAN adds the shifts from a finer k-mesh and from spin–orbit coupling. The potentials at the atoms of an r²SCAN superlattice line up the two layers, whose middles are held while the interfaces relax, and the barriers are the mean of its two interfaces'."}, "check_against_measurements": {"summary": "The barrier for holes was compared with five measured junctions (Schafranek et al., 2011; Treske et al., 2015; Baniecki et al., 2017; Kim et al., 2019; Hoffmann et al., 2026), which are too few for a verdict. Two of the five are photoemission values that their authors think 0.3 and 0.4 eV too small, and two more junctions were left out since laboratories disagree. Its mean error was 0.58 eV in a value, more than the measured values' mean size of 0.34 eV, and 0.43 eV in a change between two junctions, which beats predicting no change (0.73 eV) only through one of the five. Two barriers calculated as 1.1 eV were measured as 0.16 and 0.30 eV, and one calculated as −0.54 eV as 0.15 eV. HSE06, which hadn't been chosen beforehand, did better on the same five, with 0.37 eV in a value and 0.16 eV in a change. The barrier for electrons did worse than predicting no change, with a mean error of 1.2 eV on six junctions, whose values were derived from valence offsets and gaps, or from tunnelling fits that their authors call underestimates (Kim et al., 2017 and 2019; Cho et al., 2021). Alloys and the gaps are unchecked.", "properties": {"barrier for holes": {"bar": "missed, with too few cases, an error in a change of 0.43 eV, against a bar of 0.35 and 0.73 for predicting no change, and an error in a value of 0.58 eV, against a bar of 0.17", "least_change_taken_as_resolved": "0.75 eV"}}, "failed": {"barrier for electrons": "an error in a change of 0.83 eV, against a bar of 0.13 and 0.27 for predicting no change"}}, "warnings": "An alloy is one small ordered cell, the interfaces are undoped, and the atoms don't vibrate. Whether a layer could be grown, or would relax its strain, separate or take another structure, is untested. Each bulk layer keeps a centre of inversion, so a ferroelectric is calculated unpolarised. The superlattice's free planes can polarise. In five junctions with a titanate, barring their moves in the plane changed the r²SCAN line-up by up to 0.05 eV. Relaxed in the DFT code's r²SCAN, eleven alloys' lattice constants lay from 0.1% below to 0.8% above the interpolated ones, so an alloy's strains can be out by that much. Two B cations in equal amounts are in rock-salt order, whose gap may be far from a random alloy's. The layers share an AO plane at one interface and a BO₂ plane at the other, and the barriers are the mean of the two. Those planes leave no charge even where the cations' valences differ, so any electron gas is left out.", "definitions": "The barrier for electrons is the second layer's conduction edge less the first's, and that for holes is the first's valence edge less the second's. Of the four methods, the last is the result, and the only one that the check against measurements speaks of. The substrate only sets the lattice in the plane. Strain is positive under tension, against a lattice that in an alloy is interpolated linearly between calculated ones.", "barriers_from_the_first_layer_into_the_second_eV": {"r²SCAN": {"electrons": 0.717, "holes": 0.57}, "HSE06": {"electrons": 0.871, "holes": 0.849}, "dielectric-dependent hybrid": {"electrons": 1.057, "holes": 1.151}, "that hybrid with spin–orbit coupling": {"electrons": 1.373, "holes": 1.127}}, "calculated_alignment": "straddling (type I)", "layers": [{"material": "PbHfO₃", "is_an_ordered_model_of_an_alloy": false, "strains_along_the_cell_vectors_in_the_plane_percent": [0.0, 0.0], "principal_strains_in_the_plane_percent": [0.0, 0.0], "strain_along_the_growth_percent": -0.1, "mean_bonds_A": {"Hf–O": 2.089}, "mean_B_O_B_angles_degrees": {"in the plane": 159.4, "across the plane": 159.1}, "electronic_permittivity_r2scan": 5.77, "share_of_exact_exchange": 0.173, "orbitals_of_the_edges_r2scan": {"valence": {"O 2p": 0.765, "Pb 6s": 0.226}, "conduction": {"O 2s": 0.151, "O 2p": 0.065, "Hf 5s": 0.009, "Hf 6s": 0.007, "Hf 5d": 0.074, "Pb 6p": 0.692}}, "gap_eV": {"r²SCAN": 3.124, "HSE06": 3.696, "dielectric-dependent hybrid": 3.843, "that hybrid with spin–orbit coupling": 3.484}, "structure_before_relaxing_A": {"symbols": ["O", "O", "O", "O", "O", "O", "O", "O", "O", "O", "O", "O", "Hf", "Hf", "Hf", "Hf", "Pb", "Pb", "Pb", "Pb"], "cell": [[5.814, 0.0, 0.0], [0.0, 5.814, 0.0], [0.0, 0.0, 8.222]], "positions": [[1.30815, 1.59885, -0.205556], [4.21515, 1.30815, 0.205556], [1.59885, 4.50585, -0.205556], [4.50585, 4.21515, 0.205556], [0.290692, 0.0, 2.0555], [2.616308, 2.907, 2.0555], [1.30815, 1.59885, 4.316556], [4.21515, 1.30815, 3.905444], [1.59885, 4.50585, 4.316556], [4.50585, 4.21515, 3.905444], [-0.290692, 0.0, 6.1665], [3.197692, 2.907, 6.1665], [0.0, 0.0, 0.0], [2.907, 2.907, 0.0], [0.0, 0.0, 4.111], [2.907, 2.907, 4.111], [2.907, 0.0, 2.0555], [0.0, 2.907, 2.0555], [2.907, 0.0, 6.1665], [0.0, 2.907, 6.1665]]}, "structure_after_relaxing_A": {"symbols": ["O", "O", "O", "O", "O", "O", "O", "O", "O", "O", "O", "O", "Hf", "Hf", "Hf", "Hf", "Pb", "Pb", "Pb", "Pb"], "cell": [[5.814, 0.0, 0.0], [0.0, 5.814, 0.0], [0.0, 0.0, 8.213996]], "positions": [[1.283316, 1.622323, 7.927614], [4.190316, 1.284677, 0.286381], [1.623684, 4.529323, 7.927614], [4.530684, 4.191677, 0.286381], [0.377226, 0.03562, 2.053499], [2.529774, 2.94262, 2.053499], [1.283316, 1.622323, 4.393379], [4.190316, 1.284677, 3.820616], [1.623684, 4.529323, 4.393379], [4.530684, 4.191677, 3.820616], [5.436774, -0.03562, 6.160497], [3.284226, 2.87138, 6.160497], [0.0, -0.0, 0.0], [2.907, 2.907, 0.0], [0.0, -0.0, 4.106998], [2.907, 2.907, 4.106998], [2.946276, -0.061024, 2.053499], [-0.039276, 2.845976, 2.053499], [2.867724, 0.061024, 6.160497], [0.039276, 2.968024, 6.160497]]}}, {"material": "Ba₀.₅Sr₀.₅HfO₃", "is_an_ordered_model_of_an_alloy": true, "strains_along_the_cell_vectors_in_the_plane_percent": [-0.51, -0.51], "principal_strains_in_the_plane_percent": [-0.51, -0.51], "strain_along_the_growth_percent": 0.41, "mean_bonds_A": {"Hf–O": 2.079}, "mean_B_O_B_angles_degrees": {"in the plane": 166.3, "across the plane": 164.9}, "electronic_permittivity_r2scan": 4.22, "share_of_exact_exchange": 0.237, "orbitals_of_the_edges_r2scan": {"valence": {"O 2p": 0.997}, "conduction": {"O 2p": 0.017, "Hf 5d": 0.983}}, "gap_eV": {"r²SCAN": 4.411, "HSE06": 5.416, "dielectric-dependent hybrid": 6.051, "that hybrid with spin–orbit coupling": 5.985}, "structure_before_relaxing_A": {"symbols": ["O", "O", "O", "O", "O", "O", "O", "O", "O", "O", "O", "O", "Hf", "Hf", "Hf", "Hf", "Ba", "Sr", "Ba", "Sr"], "cell": [[5.814, 0.0, 0.0], [0.0, 5.814, 0.0], [0.0, 0.0, 8.289559]], "positions": [[1.30815, 1.59885, -0.207256], [4.21515, 1.30815, 0.207256], [1.59885, 4.50585, -0.207256], [4.50585, 4.21515, 0.207256], [0.290677, 0.0, 2.07239], [2.616323, 2.907, 2.07239], [1.30815, 1.59885, 4.352035], [4.21515, 1.30815, 3.937524], [1.59885, 4.50585, 4.352035], [4.50585, 4.21515, 3.937524], [-0.290677, 0.0, 6.217169], [3.197677, 2.907, 6.217169], [0.0, 0.0, 0.0], [2.907, 2.907, 0.0], [0.0, 0.0, 4.144779], [2.907, 2.907, 4.144779], [2.907, 0.0, 2.07239], [0.0, 2.907, 2.07239], [2.907, 0.0, 6.217169], [0.0, 2.907, 6.217169]]}, "structure_after_relaxing_A": {"symbols": ["O", "O", "O", "O", "O", "O", "O", "O", "O", "O", "O", "O", "Hf", "Hf", "Hf", "Hf", "Ba", "Sr", "Ba", "Sr"], "cell": [[5.814, 0.0, 0.0], [0.0, 5.814, 0.0], [0.0, 0.0, 8.298261]], "positions": [[1.309574, 1.597458, 8.028744], [4.24921, 1.342196, 0.001439], [1.56479, 4.471804, 8.296822], [4.504426, 4.216542, 0.269517], [0.15341, 0.228427, 2.074565], [2.677081, 2.755313, 2.074565], [1.309574, 1.597458, 4.418647], [4.24921, 1.342196, 4.147691], [1.56479, 4.471804, 4.15057], [4.504426, 4.216542, 3.879614], [5.66059, -0.228427, 6.223696], [3.136919, 3.058687, 6.223696], [-0.0, 0.0, -0.0], [2.907, 2.907, -0.0], [-0.0, 0.0, 4.14913], [2.907, 2.907, 4.14913], [2.939529, -0.033058, 2.074565], [0.041257, 2.865388, 2.074565], [2.874471, 0.033058, 6.223696], [-0.041257, 2.948612, 6.223696]]}}], "superlattice": {"thicknesses_A": {"Ba₀.₅Sr₀.₅HfO₃": 22.8, "PbHfO₃": 26.7}, "atoms_held": [1, 3, 6, 8, 11, 14, 17, 20, 23, 26, 29, 31, 34, 36, 39, 42, 45, 48, 51, 53, 56, 59, 63, 66, 70, 73, 76, 79, 82, 85, 89, 92, 95, 98, 102, 105, 108, 111, 115, 118], "structure_before_relaxing_A": {"symbols": ["O", "O", "O", "O", "O", "O", "O", "O", "O", "O", "O", "O", "O", "O", "O", "O", "O", "O", "O", "O", "O", "O", "O", "O", "O", "O", "O", "O", "O", "O", "O", "O", "O", "Hf", "Hf", "Hf", "Hf", "Hf", "Hf", "Hf", "Hf", "Hf", "Hf", "Hf", "Ba", "Ba", "Ba", "Sr", "Sr", "Sr", "Ba", "Ba", "Sr", "Sr", "Sr", "O", "O", "O", "O", "O", "O", "O", "O", "O", "O", "O", "O", "O", "O", "O", "O", "O", "O", "O", "O", "O", "O", "O", "O", "O", "O", "O", "O", "O", "O", "O", "O", "O", "O", "O", "O", "O", "O", "O", "Hf", "Hf", "Hf", "Hf", "Hf", "Hf", "Hf", "Hf", "Hf", "Hf", "Hf", "Hf", "Hf", "Pb", "Pb", "Pb", "Pb", "Pb", "Pb", "Pb", "Pb", "Pb", "Pb", "Pb", "Pb", "Pb"], "cell": [[5.814, 0.0, 0.0], [0.0, 5.814, 0.0], [0.0, 0.0, 49.515705]], "positions": [[1.309574, 1.597458, 49.246188], [1.309574, 1.597458, 8.028744], [1.309574, 1.597458, 16.327005], [4.24921, 1.342196, 8.2997], [4.24921, 1.342196, 16.597961], [1.56479, 4.471804, 49.514266], [1.56479, 4.471804, 8.296822], [1.56479, 4.471804, 16.595083], [4.504426, 4.216542, 8.567778], [4.504426, 4.216542, 16.866039], [0.15341, 0.228427, 2.074565], [0.15341, 0.228427, 10.372826], [0.15341, 0.228427, 18.671087], [2.677081, 2.755313, 2.074565], [2.677081, 2.755313, 10.372826], [2.677081, 2.755313, 18.671087], [1.309574, 1.597458, 4.418647], [1.309574, 1.597458, 12.716908], [1.309574, 1.597458, 21.015169], [4.24921, 1.342196, 4.147691], [4.24921, 1.342196, 12.445952], [4.24921, 1.342196, 20.744213], [1.56479, 4.471804, 4.15057], [1.56479, 4.471804, 12.448831], [1.56479, 4.471804, 20.747092], [4.504426, 4.216542, 3.879614], [4.504426, 4.216542, 12.177875], [4.504426, 4.216542, 20.476136], [5.66059, 5.585573, 6.223696], [5.66059, 5.585573, 14.521957], [3.136919, 3.058687, 6.223696], [3.136919, 3.058687, 14.521957], [3.136919, 3.058687, 22.820218], [0.0, 0.0, 0.0], [0.0, 0.0, 8.298261], [0.0, 0.0, 16.596522], [2.907, 2.907, 8.298261], [2.907, 2.907, 16.596522], [0.0, 0.0, 4.14913], [0.0, 0.0, 12.447391], [0.0, 0.0, 20.745652], [2.907, 2.907, 4.14913], [2.907, 2.907, 12.447391], [2.907, 2.907, 20.745652], [2.939529, 5.780942, 2.074565], [2.939529, 5.780942, 10.372826], [2.939529, 5.780942, 18.671087], [0.041257, 2.865388, 2.074565], [0.041257, 2.865388, 10.372826], [0.041257, 2.865388, 18.671087], [2.874471, 0.033058, 6.223696], [2.874471, 0.033058, 14.521957], [5.772743, 2.948612, 6.223696], [5.772743, 2.948612, 14.521957], [5.772743, 2.948612, 22.820218], [1.283316, 1.622323, 24.587335], [1.283316, 1.622323, 32.801331], [1.283316, 1.622323, 41.015327], [4.190316, 1.284677, 25.160098], [4.190316, 1.284677, 33.374094], [4.190316, 1.284677, 41.58809], [4.190316, 1.284677, 0.286381], [1.623684, 4.529323, 24.587335], [1.623684, 4.529323, 32.801331], [1.623684, 4.529323, 41.015327], [4.530684, 4.191677, 25.160098], [4.530684, 4.191677, 33.374094], [4.530684, 4.191677, 41.58809], [4.530684, 4.191677, 0.286381], [0.377226, 0.03562, 26.927216], [0.377226, 0.03562, 35.141212], [0.377226, 0.03562, 43.355208], [2.529774, 2.94262, 26.927216], [2.529774, 2.94262, 35.141212], [2.529774, 2.94262, 43.355208], [1.283316, 1.622323, 29.267096], [1.283316, 1.622323, 37.481092], [1.283316, 1.622323, 45.695088], [4.190316, 1.284677, 28.694333], [4.190316, 1.284677, 36.908329], [4.190316, 1.284677, 45.122325], [1.623684, 4.529323, 29.267096], [1.623684, 4.529323, 37.481092], [1.623684, 4.529323, 45.695088], [4.530684, 4.191677, 28.694333], [4.530684, 4.191677, 36.908329], [4.530684, 4.191677, 45.122325], [5.436774, 5.77838, 22.820218], [5.436774, 5.77838, 31.034214], [5.436774, 5.77838, 39.24821], [5.436774, 5.77838, 47.462206], [3.284226, 2.87138, 31.034214], [3.284226, 2.87138, 39.24821], [3.284226, 2.87138, 47.462206], [0.0, 0.0, 24.873717], [0.0, 0.0, 33.087713], [0.0, 0.0, 41.301709], [2.907, 2.907, 24.873717], [2.907, 2.907, 33.087713], [2.907, 2.907, 41.301709], [2.907, 2.907, 0.0], [0.0, 0.0, 28.980715], [0.0, 0.0, 37.194711], [0.0, 0.0, 45.408707], [2.907, 2.907, 28.980715], [2.907, 2.907, 37.194711], [2.907, 2.907, 45.408707], [2.946276, 5.752976, 26.927216], [2.946276, 5.752976, 35.141212], [2.946276, 5.752976, 43.355208], [5.774724, 2.845976, 26.927216], [5.774724, 2.845976, 35.141212], [5.774724, 2.845976, 43.355208], [2.867724, 0.061024, 22.820218], [2.867724, 0.061024, 31.034214], [2.867724, 0.061024, 39.24821], [2.867724, 0.061024, 47.462206], [0.039276, 2.968024, 31.034214], [0.039276, 2.968024, 39.24821], [0.039276, 2.968024, 47.462206]]}, "structure_after_relaxing_A": {"symbols": ["O", "O", "O", "O", "O", "O", "O", "O", "O", "O", "O", "O", "O", "O", "O", "O", "O", "O", "O", "O", "O", "O", "O", "O", "O", "O", "O", "O", "O", "O", "O", "O", "O", "Hf", "Hf", "Hf", "Hf", "Hf", "Hf", "Hf", "Hf", "Hf", "Hf", "Hf", "Ba", "Ba", "Ba", "Sr", "Sr", "Sr", "Ba", "Ba", "Sr", "Sr", "Sr", "O", "O", "O", "O", "O", "O", "O", "O", "O", "O", "O", "O", "O", "O", "O", "O", "O", "O", "O", "O", "O", "O", "O", "O", "O", "O", "O", "O", "O", "O", "O", "O", "O", "O", "O", "O", "O", "O", "O", "Hf", "Hf", "Hf", "Hf", "Hf", "Hf", "Hf", "Hf", "Hf", "Hf", "Hf", "Hf", "Hf", "Pb", "Pb", "Pb", "Pb", "Pb", "Pb", "Pb", "Pb", "Pb", "Pb", "Pb", "Pb", "Pb"], "cell": [[5.814, 0.0, 0.0], [0.0, 5.814, 0.0], [0.0, 0.0, 49.515705]], "positions": [[1.311572, 1.611295, 49.317369], [1.309574, 1.597458, 8.028744], [1.308748, 1.594157, 16.330662], [4.24921, 1.342196, 8.2997], [4.256392, 1.350977, 16.650824], [1.608568, 4.514382, 49.392941], [1.56479, 4.471804, 8.296822], [1.565842, 4.47328, 16.550689], [4.504426, 4.216542, 8.567778], [4.497307, 4.218026, 16.858965], [0.211737, 0.158305, 2.083331], [0.15341, 0.228427, 10.372826], [0.206442, 0.168577, 18.673117], [2.613652, 2.828557, 2.082379], [2.677081, 2.755313, 10.372826], [2.62471, 2.829419, 18.677447], [1.319883, 1.577338, 4.417118], [1.309574, 1.597458, 12.716908], [1.292543, 1.638375, 20.985373], [4.268703, 1.35954, 4.092479], [4.24921, 1.342196, 12.445952], [4.272939, 1.370029, 20.624367], [1.549727, 4.454956, 4.230968], [1.56479, 4.471804, 12.448831], [1.608076, 4.518039, 20.911937], [4.487645, 4.222989, 3.891257], [4.504426, 4.216542, 12.177875], [4.535331, 4.211474, 20.445961], [5.638856, 5.602099, 6.228714], [5.66059, 5.585573, 14.521957], [3.151746, 3.036861, 6.226532], [3.136919, 3.058687, 14.521957], [3.24232, 3.107298, 22.805768], [0.003616, -0.02784, 0.018931], [0.0, 0.0, 8.298261], [0.001493, -0.012426, 16.598693], [2.907, 2.907, 8.298261], [2.895619, 2.908395, 16.596513], [-0.00162, -0.017653, 4.156235], [0.0, 0.0, 12.447391], [-0.000347, 0.014024, 20.75071], [2.896063, 2.906791, 4.15529], [2.907, 2.907, 12.447391], [2.919443, 2.885895, 20.744251], [2.927581, 5.779308, 2.087136], [2.939529, 5.780942, 10.372826], [2.937435, 5.763269, 18.680715], [0.007526, 2.805431, 2.100619], [0.041257, 2.865388, 10.372826], [0.007362, 2.828626, 18.655832], [2.877827, 0.033577, 6.227428], [2.874471, 0.033058, 14.521957], [5.777206, 2.94749, 6.223206], [5.772743, 2.948612, 14.521957], [5.802755, 3.004702, 22.761682], [1.245455, 1.660753, 24.565685], [1.283316, 1.622323, 32.801331], [1.27661, 1.6256, 41.009038], [4.185741, 1.280599, 25.026621], [4.190316, 1.284677, 33.374094], [4.182219, 1.278458, 41.554266], [4.259528, 1.354201, 0.198497], [1.651709, 4.556285, 24.614741], [1.623684, 4.529323, 32.801331], [1.611846, 4.519411, 41.041951], [4.561012, 4.163725, 25.112306], [4.530684, 4.191677, 33.374094], [4.530596, 4.190841, 41.571169], [4.516065, 4.222165, 0.318646], [0.374717, -0.098443, 26.91291], [0.377226, 0.03562, 35.141212], [0.318574, 0.160528, 43.359369], [2.586661, 3.054068, 26.910048], [2.529774, 2.94262, 35.141212], [2.540215, 2.775251, 43.35386], [1.299893, 1.610921, 29.241699], [1.283316, 1.622323, 37.481092], [1.241472, 1.657019, 45.675986], [4.204692, 1.294126, 28.728498], [4.190316, 1.284677, 36.908329], [4.134857, 1.23931, 45.187605], [1.645123, 4.541531, 29.236264], [1.623684, 4.529323, 37.481092], [1.641916, 4.553625, 45.616094], [4.541563, 4.186292, 28.692614], [4.530684, 4.191677, 36.908329], [4.543405, 4.176384, 45.170733], [5.509236, 5.643526, 22.807809], [5.467553, 5.704647, 31.026359], [5.436774, 5.77838, 39.24821], [5.465198, 5.92919, 47.466226], [3.28446, 2.969757, 31.03029], [3.284226, 2.87138, 39.24821], [3.195802, 2.775875, 47.459604], [-0.000528, 0.026156, 24.851579], [0.0, 0.0, 33.087713], [-0.005354, -0.012337, 41.291882], [2.886318, 2.856677, 24.846674], [2.907, 2.907, 33.087713], [2.922474, 2.928833, 41.293895], [2.935418, 2.928232, 0.022313], [-0.014448, 0.0293, 28.972183], [0.0, 0.0, 37.194711], [0.015635, -0.04282, 45.410235], [2.907874, 2.871326, 28.982336], [2.907, 2.907, 37.194711], [2.914155, 2.954827, 45.406177], [2.863185, 5.592596, 26.908002], [2.946276, 5.752976, 35.141212], [2.960492, 5.921684, 43.363054], [5.737157, 3.004546, 26.897353], [5.774724, 2.845976, 35.141212], [5.85133, 2.745564, 43.358627], [2.896014, -0.162044, 22.810943], [2.845438, -0.034841, 31.015185], [2.867724, 0.061024, 39.24821], [2.972292, 0.214869, 47.446028], [0.015196, 3.021314, 31.024934], [0.039276, 2.968024, 39.24821], [0.07014, 2.751848, 47.512624]]}}, "run_times": ["r²SCAN relaxation of a strained layer in the DFT code, 4 runs (20 atoms): 59 to 140 s each on 16 vCPUs (AMD EPYC, Intel Xeon).", "r²SCAN bands and permittivity of a strained layer in the DFT code, 2 runs (20 atoms): 128 to 237 s each on 16 vCPUs (Intel Xeon).", "r²SCAN, HSE06, dielectric-dependent hybrid and spin–orbit levels of a strained layer in the DFT code, 2 runs (20 atoms): 195 to 466 s each on 16 vCPUs (AMD EPYC, Intel Xeon).", "r²SCAN relaxation of the superlattice (120 atoms): 981 s on 16 vCPUs (Intel Xeon)."]}